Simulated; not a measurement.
{"formula": "CsRb2AlAs2", "space_group": "Ibam", "property": "effective masses", "method": {"name": "r²SCAN+rVV10 without spin–orbit coupling or phonons, as the bare bands' conductivity masses, averaged over each edge's carriers at 300 K", "program": "The DFT code and BoltzTraP2 26.3.1", "known_error": "In our tests against HSE06 with spin–orbit coupling, r²SCAN's mean masses were 8% off for the electrons of 12 semiconductors and 13% off for the holes of nine, which were mostly too light."}, "notes": ["A carrier's mass is the harmonic mean over directions.", "The distance to the next band is the least at one k-point, among the states within 0.1 eV of the edge."], "caution": "The crystal's structure or ground state is in some doubt; see the notes after the results.", "structure": {"cell": {"a": 8.5, "b": 14.501, "c": 6.839}, "sites": [["Cs", "4a", 0, 0, 0.25], ["Rb", "8j", 0.2029, 0.3213, 0], ["Al", "4b", 0.5, 0, 0.25], ["As", "8j", 0.1635, 0.5886, 0]], "relaxed_in": "r²SCAN+rVV10", "starting_structure": "a calculated one from the Alexandria database"}, "values": {"electron_mass_mₑ": 0.23, "electron_masses_by_direction_mₑ": {"along a": 0.21, "along b": 0.23, "along c": 0.25}, "electron_density_of_states_mass_mₑ": 0.21, "effective_density_of_conduction_states_at_300_K_per_cm3": 2.5e+18, "conduction_bottom_at": "Γ", "distance_to_the_next_conduction_band_eV": 1.28, "hole_mass_mₑ": 0.88, "hole_masses_by_direction_mₑ": {"along a": 0.52, "along c": 0.78, "along b": 4.8}, "hole_density_of_states_mass_mₑ": 1.2, "effective_density_of_valence_states_at_300_K_per_cm3": 3.1e+19, "valence_top_at": "Γ", "distance_to_the_next_valence_band_eV": 0.25}, "ground_state": {"method": "r²SCAN+rVV10", "program": "dft", "energy_above_hull_meV_per_atom": 36, "magnetic_order": "none"}, "notes_on_the_results": {"notes": ["The remaining notes are on the crystal's structure and ground state.", "At its size, the gap in r²SCAN+rVV10 is typically 20 to 40% too narrow, by our tests, and can be under half the real one."]}, "run_times": {"this_property": ["r²SCAN+rVV10 single point with band energies, 6 runs (12 atoms, 72 k-points): from 12 s (bands at 30 k-points) to 33 s (bands at 157 k-points) on 16 vCPUs (Intel Xeon), summing to 2.4 min.", "BoltzTraP2, band interpolation and Boltzmann transport (12 atoms, 4 bands, 480 irreducible k-points): 14 s on 4 vCPUs (AMD EPYC).", "Together these used 39 vCPU-minutes."]}}